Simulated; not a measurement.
{"formula": "Li3CuTe2", "space_group": "Ibam", "property": "orbital make-up of the electronic states", "method": {"name": "r²SCAN, with Löwdin's projections of the states", "program": "our DFT code", "known_error": "In our tests on 61 crystals, our DFT code and VASP agreed within 0.05 eV on a centre and 1 point on a share nine times in ten, but another choice of orbitals often changes a share by 10 to 60% of itself, and typically moves a centre by 0.1 eV, or by 0.3 for an early metal's d and 0.7 for a metal's p."}, "notes": ["Our DFT code projects the states on free atoms' orbitals, made orthogonal by Löwdin's method, and our own script averages over energy, so counts and shares are approximate.", "A shell's centre is the mean energy of the middle 80% of its filled states, over all its element's atoms, and its marks are the means around their 10% and 90% points. Its count includes its share of the bonds, so a formally empty shell has one too.", "Energies are from the valence-band top, and states are counted down to −12 eV, or −17 for Te 5s and Te 5p. A shell may have gaps between its marks, so its centre is a mean and needn't be a level. Weight in a distant band can pull a mark far out, and the centre too.", "The shares of the highest filled and the lowest empty state are means over any states that are degenerate with them. Those within 0.3 eV can differ, since a flatter band nearby can outweigh that state.", "These states are calculated without spin–orbit coupling, which would split Te 5p.", "The remaining notes are on the crystal's structure and ground state.", "r²SCAN puts Cu's and Ag's filled d levels too high, so such a compound's gap is typically 0.6 to 1.1 eV too narrow, and can close.", "With spin–orbit coupling a gap in r²SCAN is usually too narrow, so it needn't be nearer the real one than the gap without."], "caution": "Some of these results are doubtful; see the notes after them.", "structure": {"cell": {"a": 6.605, "b": 13.517, "c": 5.588}, "sites": [["Li", "4a", 0, 0, 0.25], ["Li", "8j", 0.175, 0.3287, 0], ["Cu", "4b", 0.5, 0, 0.25], ["Te", "8j", 0.2453, 0.6217, 0]], "relaxed_in": "r²SCAN", "starting_structure": "a calculated one from the Alexandria database"}, "values": {"filled_shells": {"Cu 3d": {"electrons_per_atom": 9.9, "centre_eV": -2.04, "lower_mark_eV": -3.2, "upper_mark_eV": -0.9}, "Te 5s": {"electrons_per_atom": 1.8, "centre_eV": -10.99, "lower_mark_eV": -11.4, "upper_mark_eV": -9.1}, "Te 5p": {"electrons_per_atom": 5.2, "centre_eV": -2.51, "lower_mark_eV": -4.2, "upper_mark_eV": -0.6}}, "shares_within_0.3_eV_of_the_valence_band_top_percent": {"Te 5p": 68, "Cu 3d": 28, "the rest": 4}, "shares_within_0.3_eV_of_the_conduction_band_bottom_percent": {"Te 5p": 8, "Te 5s": 2, "Cu 3d": 2, "the rest": 87}, "shares_of_the_highest_filled_state_percent": {"Te 5p": 71, "Cu 3d": 27, "the rest": 1}, "shares_of_the_lowest_empty_state_percent": {"Te 5p": 8, "Cu 3d": 3, "Te 5s": 1, "the rest": 88}}, "ground_state": {"method": "r²SCAN", "program": "our DFT code", "energy_above_hull_meV_per_atom": 51, "magnetic_order": "none"}, "notes_on_the_results": {"notes": ["The rest of the states lies in shells that aren't named, such as most elements' outer s, or in no orbital, as between the atoms. At the conduction-band bottom it is so large that the named shells are a poor description. Most metals' empty p shells aren't projected on, so their neighbours' counts and shares take in part of that weight."]}, "run_times": {"this_property": ["Our DFT code, r²SCAN single point with density of states (12 atoms, 5×5×5 k-mesh, 11×11×11 k-mesh for the density of states): 22 s on 16 vCPUs (Intel Xeon)."]}}